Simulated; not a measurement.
{"formula": "MnPt2Ga2", "space_group": "Pmmn", "property": "relaxed structure and formation energy", "method": {"name": "r²SCAN", "program": "our DFT code", "known_error": "On magnetic metals in our tests, it missed measured formation enthalpies by 0.08 eV per atom and volumes by 2% on average. Its competing phases and elements may have used any of our builds. Put on one zero, their energies agreed within 0.13 meV per atom in nine of ten, but about one magnetic run in fifty ended in another state."}, "notes": ["A learned potential took the relaxation's first steps, and DFT finished it. No distortion of lower symmetry was looked for, except any that an order of spins or orbitals brings, so the crystal may be unstable against one.", "The values with spin–orbit coupling rest on a further run, with no atom moved and the spins started along c. All the others leave it out. In our tests on six compounds, our DFT code and VASP differed by 0.01 eV per atom on average in the coupling's effect on the formation energy.", "The hull is built from a list of measured and predicted phases of these elements, in the same method. Most of those were relaxed by a learned potential and then loosely by DFT, which in a few left the potential's cell as it was.", "In our tests the cohesive energies of 22 transition metals missed by 0.4 eV per atom on average, and a compound carries its elements' errors in proportion.", "The states at the Fermi level are averaged over about 0.1 eV.", "A label such as Pt1 counts that element's sites, in the structure's order.", "The formation energy is relative to antiferromagnetic δ-Mn (lower in r²SCAN than its usual form), fcc Pt and α-Ga.", "Our list of phases has no other structure of this formula, so none was compared.", "r²SCAN can give a metal moments that are too large, or that the real one lacks, and can choose the wrong order."], "structure": {"origin_choice": 2, "cell": {"a": 4.05, "b": 4.238, "c": 9.553}, "sites": [["Mn", "2a", 0.25, 0.25, 0.1838], ["Pt", "2b", 0.25, 0.75, 0.3429], ["Pt", "2b", 0.25, 0.75, 1], ["Ga", "2a", 0.25, 0.25, 0.4912], ["Ga", "2a", 0.25, 0.25, 0.8226]], "relaxed_in": "r²SCAN", "before_relaxation": {"source": "a calculated one from the Alexandria database", "space_group": "Pmmn", "origin_choice": 2, "cell": {"a": 4.104, "b": 4.239, "c": 9.597}, "sites": [["Mn", "2a", 0.25, 0.25, 0.183], ["Pt", "2b", 0.25, 0.75, 0.3418], ["Pt", "2b", 0.25, 0.75, 0.996], ["Ga", "2a", 0.25, 0.25, 0.4918], ["Ga", "2a", 0.25, 0.25, 0.822]]}}, "values": {"formation_energy_eV_per_atom": -0.631, "energy_above_hull_meV_per_atom": 51, "cohesive_energy_eV_per_atom": 4.68, "band_gap_eV": 0.0, "states_at_fermi_level_per_eV_per_atom": 0.34, "unenhanced_sommerfeld_coefficient_mJ_per_K2_per_mol_of_atoms": 0.8, "density_g_per_cm3": 11.84, "volume_Å3_per_atom": 16.39, "magnetic_order": "ferromagnetic", "kind_of_order_is_decided_in_this_method": true, "net_moment_μB_per_formula_unit": 4.3, "formation_energy_with_spin_orbit_eV_per_atom": -0.611, "band_gap_with_spin_orbit_eV": 0.0, "states_at_fermi_level_with_spin_orbit_per_eV_per_atom": 0.35, "dimensions_of_bonding": 3, "is_polar": false, "nearest_neighbours_Å": {"Pt–Ga": 2.55, "Mn–Pt": 2.61}, "neighbours": {"Mn": "6 Pt (2 at 2.61, 2 at 2.68 and 2 at 2.75 Å) and 5 Ga (4 at 2.93 and 1 at 2.94 Å)", "Pt1": "6 Ga (2 at 2.55 and 4 at 2.57 Å) and 2 Mn at 2.61 Å", "Pt2": "4 Ga (2 at 2.64 and 2 at 2.71 Å), 4 Mn (2 at 2.68 and 2 at 2.75 Å) and 4 Pt at 2.93 Å", "Ga1": "4 Pt (2 at 2.55 and 2 at 2.57 Å), 5 Ga (4 at 2.94 and 1 at 3.17 Å) and 1 Mn at 2.94 Å", "Ga2": "6 Pt (2 at 2.57, 2 at 2.64 and 2 at 2.71 Å), 4 Mn at 2.93 Å and 1 Ga at 3.17 Å"}, "lowest_mixture_of_other_formulas": [{"formula": "PtGa2", "space_group": "Fm-3m", "share_of_atoms": 0.6, "formation_energy_eV_per_atom": -0.63, "structure_is_from": "the Materials Project"}, {"formula": "MnPt", "space_group": "P4/mmm", "share_of_atoms": 0.4, "formation_energy_eV_per_atom": -0.76, "structure_is_from": "the Materials Project"}], "energy_above_that_mixture_meV_per_atom": 51}, "run_times": {"relaxation_and_ground_state": ["The learned potential PET-OMat, first guess at the structure, which DFT may not use (10 atoms): 7 s on 4 vCPUs (Intel Xeon).", "Our DFT code, r²SCAN single point, 5 runs (10 atoms, spin-polarised): from 12 s (60 k-points) to 34 s (288 k-points, light settings) on 4 vCPUs, summing to 2.0 min.", "Our DFT code, r²SCAN single point, 9 runs (spin-polarised): from 10 s (10 atoms, 320 k-points, light settings) to 65 s (40 atoms, 72 k-points, light settings) on 16 vCPUs, summing to 3.4 min.", "Our DFT code, r²SCAN relaxation, 2 runs (spin-polarised, 5 steps): 14 s (10 atoms, 252 k-points) and 71 s (20 atoms, 280 k-points) on 16 vCPUs (AMD EPYC).", "Our DFT code, r²SCAN single point with band energies (10 atoms, 560 k-points, bands at 246 k-points, spin-polarised): 28 s on 16 vCPUs (AMD EPYC).", "Our DFT code, r²SCAN single point with density of states (10 atoms, 147 k-points, 1,176-point k-mesh for the density of states, spin-polarised): 14 s on 16 vCPUs (AMD EPYC).", "Our DFT code, r²SCAN+SOC single point with density of states (10 atoms, 147 k-points, 1,176-point k-mesh for the density of states): 57 s on 16 vCPUs (AMD EPYC).", "Together these used 1.9 vCPU-hours."]}}